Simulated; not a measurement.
{"formula": "HfNbS4", "space_group": "P2/m", "property": "orbital make-up of the electronic states", "method": {"name": "r²SCAN+rVV10, with Löwdin's projections of the states", "program": "our DFT code", "known_error": "In our tests on 61 crystals, our DFT code and VASP agreed within 0.05 eV on a centre and 1 point on a share nine times in ten, but another choice of orbitals often changes a share by 10 to 60% of itself, and typically moves a centre by 0.1 eV, or by 0.3 for an early metal's d and 0.7 for a metal's p."}, "notes": ["Our DFT code projects the states on free atoms' orbitals, made orthogonal by Löwdin's method, and our own script averages over energy, so counts and shares are approximate.", "A shell's centre is the mean energy of the middle 80% of its filled states, over all its element's atoms, and its marks are the means around their 10% and 90% points. Its count includes its share of the bonds, so a formally empty shell has one too.", "Energies are from the Fermi level, and states are counted down to −17 eV. A shell may have gaps between its marks, so its centre is a mean and needn't be a level. Weight in a distant band can pull a mark far out, and the centre too.", "Densities of states are of both spins, and are converged to about 5%, except beside narrow peaks and in dips. Those at the Fermi level are averaged over about 0.1 eV, so beside a steep edge they take in its tail.", "The rest of the states lies in shells that aren't named, such as most elements' outer s, or in no orbital, as between the atoms. Most metals' empty p shells aren't projected on, so their neighbours' counts and shares take in part of that weight.", "These states are calculated without spin–orbit coupling, which would split Hf 5d."], "caution": "The crystal's structure or ground state is in some doubt; see the notes after the results.", "structure": {"cell": {"a": 6.085, "b": 3.484, "c": 6.33, "beta": 107.83}, "sites": [["Hf", "1a", 0, 0, 0], ["Nb", "1e", 0.5, 0.5, 0], ["S", "2m", 0.2588, 0, 0.754], ["S", "2n", 0.2526, 0.5, 0.2475]], "relaxed_in": "r²SCAN+rVV10", "starting_structure": "a calculated one from the Alexandria database"}, "values": {"filled_shells": {"Hf 5d": {"electrons_per_atom": 2.7, "centre_eV": null, "lower_mark_eV": null, "upper_mark_eV": -2.1}, "Nb 4d": {"electrons_per_atom": 3.8, "centre_eV": null, "lower_mark_eV": null, "upper_mark_eV": -0.6}, "S 3p": {"electrons_per_atom": 4.5, "centre_eV": -3.61, "lower_mark_eV": -5.4, "upper_mark_eV": -1.9}}, "states_at_the_fermi_level_per_eV_per_atom": 0.38, "mean_states_per_eV_per_atom_in_ranges_from_the_fermi_level": {"−1.5 to 0 eV": 0.16, "−0.3 to 0 eV": 0.35, "0 to 0.3 eV": 0.47, "0 to 1.5 eV": 0.53}, "shares_at_the_fermi_level_percent": {"Nb 4d": 54, "S 3p": 26, "Hf 5d": 14, "the rest": 6}, "states_at_the_fermi_level_per_eV_per_atom_of_its_element": {"Hf 5d": 0.32, "Nb 4d": 1.25, "S 3p": 0.15}}, "ground_state": {"method": "r²SCAN+rVV10", "program": "our DFT code", "energy_above_hull_meV_per_atom": 71, "magnetic_order": "none"}, "notes_on_the_results": {"notes": ["Part of Hf 5d lies far down, among the s bands, which pull its lower mark down to −12.6 eV, and can pull its centre too, which comes out at −4.81 eV, so neither is given as a value.", "Part of Nb 4d lies far down, among the s bands, which pull its lower mark down to −9.8 eV, and can pull its centre too, which comes out at −4.04 eV, so neither is given as a value.", "Within 1.5 eV of the Fermi level the density of states, per eV and atom and averaged over about 0.1 eV, is highest (0.67) at +0.45 eV. It stays above half of that from −0.23 to +1.28 eV. Within 1.5 eV of the Fermi level it is lowest (0.003) at −0.85 eV.", "The remaining notes are on the crystal's structure and ground state.", "Another structure of this formula, one built by analogy in space group C2/m, lies 7 meV per atom below the crystal."]}, "run_times": {"this_property": ["Our DFT code, r²SCAN+rVV10 single point with density of states (6 atoms, 360 k-points, 2,508-point k-mesh for the density of states): 41 s on 16 vCPUs (Intel Xeon)."]}}